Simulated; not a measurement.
{"material": "amorphous Si₆₉Al₂₅La₆ oxynitride with 55% N", "family": "silicate glasses and oxynitrides", "design": {"base": "Si", "second": "La", "second_percent": 6, "third": "Al", "third_percent": 25, "fourth": null, "fourth_percent": 0, "nitrogen": 55}, "nominal_atomic_percent": {"Al": 10.22, "La": 2.45, "N": 32.52, "O": 26.61, "Si": 28.2}, "method": "The learned potential PET-MAD-S 1.6 cooled 6 melts of about 100 atoms (starting temperature 3800 to 4300 K) at 83 to 94 K/ps, with its pressure corrected to DFT's, to 45% of their starting temperature, and then to 300 K in a few ps. r²SCAN+rVV10 then relaxed each glass's atoms and volume at 0 K. Springs kept the hot anions from pairing. So fast a quench leaves more disorder than a real glass has, and the composition may really crystallise or unmix. VASP then calculated the cells in r²SCAN+rVV10 at one k-point, without spin. A cell counts as relaxed if no force is over 0.15 eV/Å. A learned potential proposes how the ions follow a strain or a field, and directions in which it slides are pinned. That can leave one cell's modulus a fifth too high. The moduli are Voigt's averages, an upper bound. Neighbours are counted within 1.32 times the cation's usual distance to its three nearest anions, and their means are over the cations. The mean bond length averages each kind of bond's median. The formation energy is from the elements' crystals and molecules, whose runs had their own cutoff and k-meshes, with no correction. ε∞ and the Born charges are plain r²SCAN's. The spectrum is VASP's r²SCAN+U, with a U of 3 eV on La's 4f shell, in Dudarev's form. It is of independent electrons on a 2×2×2 mesh, with the empty bands raised by HSE06's shift from r²SCAN+U's levels. Tauc's line is fitted where α is 30,000 to 200,000 per cm, and no gap is given where it ends well below the cells' lowest transitions. The index is at 633 nm, from ε∞ in a finite field, with that spectrum's dispersion.", "check_against_measurements": {"summary": "Against measurements on dense films and bulk glasses of oxides and oxynitrides, this method's mean error, and its root-mean-square error in a change, were: density 1% low and 5% (45 cases); Young's modulus 18% low and 21% (29 cases); index 1% high and 3% (34 cases); dielectric constant κ 3% low and 37% (76 cases); Tauc gap 13% low and 23% (31 cases, and 1 with no value). Over amorphous materials of all sorts, they were 1% high and 2% for 50 bond lengths, and 1% high and 13% for 53 coordination numbers. No formation energy or thermal conductivity was compared. Those cases had no U on La, so the Tauc gap and the index with it haven't been compared with measurements.", "properties": {"density": {"bar": "met", "least_change_taken_as_resolved": "12%"}, "Young's modulus": {"bar": "missed, with an error in a change of 21% (23% among films), against a bar of 11% and 64% for predicting no change", "least_change_taken_as_resolved": "26%"}, "refractive index": {"bar": "missed, with an error in a change of 4.1% among films, against a bar of 3.5% and 19% for predicting no change", "least_change_taken_as_resolved": "7%"}, "dielectric constant κ": {"bar": "missed, with an error in a change of 37% (45% among films), against a bar of 15% and 90% for predicting no change", "least_change_taken_as_resolved": "57%"}, "Tauc gap": {"bar": "missed, with an error in a change of 23%, against a bar of 9% and 39% for predicting no change", "least_change_taken_as_resolved": "26%"}, "mean bond length": {"bar": "missed, with an error in a change of 2.7% among films, against a bar of 2% and 22% for predicting no change", "least_change_taken_as_resolved": "4%"}, "mean coordination number": {"bar": "missed, with an error in a change of 13% (15% among films), against a bar of 10% and 69% for predicting no change", "least_change_taken_as_resolved": "17%"}}}, "density_g_per_cm3": {"mean": 3.174, "standard_error": 0.029, "cells": 6}, "youngs_modulus_gpa": {"mean": 163.402, "standard_error": 3.826, "cells": 5}, "refractive_index": {"mean": 1.864, "standard_error": 0.009, "cells": 4}, "static_dielectric_constant": {"mean": 9.397, "standard_error": 0.678, "cells": 4}, "tauc_gap_ev": {"mean": 4.999, "standard_error": 0.172, "cells": 4}, "mean_coordination": {"mean": 4.248, "standard_error": 0.038, "cells": 6}, "mean_bond_length_angstrom": {"mean": 1.833, "standard_error": 0.009, "cells": 6}, "formation_energy_ev_per_atom": {"mean": -1.957, "standard_error": 0.011, "cells": 6}, "reuss_lower_bound_on_youngs_modulus_gpa": 149.012, "neighbours": {"Al": {"N": {"number": 2.597, "median_distance_angstrom": 1.891}, "O": {"number": 1.597, "median_distance_angstrom": 1.803}}, "La": {"N": {"number": 3.429, "median_distance_angstrom": 2.663}, "O": {"number": 4.143, "median_distance_angstrom": 2.625}}, "N": {"Al": {"number": 0.821, "median_distance_angstrom": 1.891}, "La": {"number": 0.245, "median_distance_angstrom": 2.663}, "Si": {"number": 2.199, "median_distance_angstrom": 1.726}}, "O": {"Al": {"number": 0.619, "median_distance_angstrom": 1.803}, "La": {"number": 0.362, "median_distance_angstrom": 2.625}, "Si": {"number": 1.55, "median_distance_angstrom": 1.648}}, "Si": {"N": {"number": 2.535, "median_distance_angstrom": 1.726}, "O": {"number": 1.459, "median_distance_angstrom": 1.648}}}, "spectrum": {"note": "Near and below the gap it includes the defect states that so fast a quench leaves.", "photon_energy_ev": [4.0, 4.5, 5.0, 5.5, 6.0, 6.5, 7.0, 7.5, 8.0], "epsilon_2": [0.001, 0.011, 0.037, 0.167, 0.375, 0.789, 1.276, 1.799, 2.387]}, "notes_on_the_results": {"remarks": ["Cell 2 gave no elastic constants. They came out unstable, which this method's noise can cause.", "HSE06's highest filled and lowest empty levels at Γ, which may be a defect's, lie 4.88, 4.48, 4.94, 4.03 eV apart in the cells. It puts the six levels on each side of the gap 0.99 eV further apart, on average, than r²SCAN+U does.", "Tauc's line is fitted to the cells' mean r²SCAN+U spectrum of independent electrons, raised by that much, where α is 30,000 to 200,000 cm⁻¹. α first reaches 10,000 cm⁻¹ at 5.25 eV and 100,000 cm⁻¹ at 6.40 eV.", "The cells' own indices are 1.859, 1.881, 1.841, 1.872, and those cells' mean density is 3.192 g/cm³."]}, "run_times": ["melt and quench on the learned potential PET-MAD-S 1.6 (with VASP's single points, to correct its pressure), 6 runs (98 to 103 atoms): 6,658 to 10,294 s each on 4 vCPUs (AMD EPYC).", "r²SCAN+rVV10 relaxation in VASP, 6 runs (98 to 103 atoms): 200 to 528 s each on 16 vCPUs (AMD EPYC, Intel Xeon).", "r²SCAN response to a field in VASP, 4 runs (98 to 103 atoms): 712 to 1,499 s each on 16 vCPUs (AMD EPYC, Intel Xeon).", "r²SCAN+rVV10 force constants in VASP, 4 runs (98 to 103 atoms): 482 to 870 s each on 16 vCPUs (AMD EPYC, Intel Xeon).", "r²SCAN+rVV10 elastic constants in VASP, 5 runs (98 to 103 atoms): 563 to 811 s each on 16 vCPUs (AMD EPYC, Intel Xeon).", "HSE06 levels in VASP, 4 runs (98 to 103 atoms): 73 to 141 s each on 16 vCPUs (AMD EPYC, Intel Xeon).", "r²SCAN+rVV10 elastic constants in VASP, with no result: 893 s on 16 vCPUs (AMD EPYC).", "r²SCAN+U levels in VASP, 4 runs (98 to 103 atoms): 120 to 183 s each on 4 vCPUs (AMD EPYC, Intel Xeon).", "r²SCAN+U optical spectrum in VASP, 4 runs (98 to 103 atoms): 435 to 678 s each on 16 vCPUs (AMD EPYC)."]}